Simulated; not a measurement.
{"formula": "BeSiN2", "space_group": "Pna2_1", "property": "relaxed structure and ground state", "method": {"name": "RPBE", "program": "dft", "in_general": "The crystal is relaxed with density functional theory in a plane-wave PAW code, using RPBE, a GGA functional, with spin. DFT starts from a learned potential's guess (PET-MAD or PET-OMat) where that lies near the starting structure, and from the starting structure too where the guess goes far. A few collinear magnetic orders are tried wherever a moment survives, and the relaxation keeps the starting symmetry unless such an order lowers it. All this is at 0 K, for perfectly ordered crystals, without zero-point energy, spin–orbit coupling, a Hubbard U or long-range dispersion forces."}, "values": {"volume_Å3_per_atom": 8.64, "density_g_per_cm3": 3.13, "formation_energy_eV_per_atom": -1.032, "band_gap_eV": 5.23, "least_direct_gap_eV": 5.38, "magnetic_order": "none"}, "structure": {"cell": {"a": 5.03, "b": 5.812, "c": 4.729}, "sites": [["Be", "4a", 0.0832, 0.1252, 0], ["Si", "4a", 0.0848, 0.6251, -0.0004], ["N", "4a", 0.0847, 0.1277, 0.3791], ["N", "4a", 0.0791, 0.6225, 0.3743]], "relaxed_in": "RPBE", "starting_structure": "a measured one from the Crystallography Open Database", "before_relaxation": {"space_group": "Pna2_1", "cell": {"a": 4.977, "b": 5.747, "c": 4.674}, "sites": [["Be", "4a", 0.083, 0.125, 0], ["Si", "4a", 0.083, 0.625, 0], ["N", "4a", 0.083, 0.125, 0.376], ["N", "4a", 0.083, 0.625, 0.376]]}}, "measured": ["Measured at an unlisted temperature: a = 4.977 Å, b = 5.747 Å and c = 4.674 Å (Eckerlin, Zeitschrift für anorganische und allgemeine Chemie 353, 225, 1967; COD 1535904). The relaxed volume is 3.4% larger. In the measured cell, the relaxed fractional coordinates put every atom within 0.03 Å of its measured place."], "notes_on_the_results": {"notes": ["Relaxed BeSiN₂: space group Pna2_1, 16 atoms in the primitive cell, 8.64 Å³ per atom, 3.13 g/cm³", "Neighbours: Be has 4 N (1 at 1.78, 2 at 1.79 and 1 at 1.80 Å) [BeN₄ tetrahedron]. Si has 4 N (3 at 1.76 and 1 at 1.77 Å) [SiN₄ tetrahedron]. N1 has 2 Si at 1.76 Å and 2 Be at 1.79 Å. N2 has 2 Si at 1.76 and 1.77 Å and 2 Be at 1.78 and 1.80 Å. The shortest Be–Si distance is 2.89 Å, Be–Be 2.90 Å and Si–Si 2.90 Å.", "Formation energy: −1.032 eV per atom, from hcp Be (space group P6_3/mmc), Si (space group Fd-3m) and N₂ molecules.", "Magnetism: no moments survive from a start with parallel spins.", "Band gap (RPBE): 5.23 eV, indirect, from Γ to a point near k = (0, 0.35, 0). The least direct gap is 5.38 eV, at a point near k = (0, 0.28, 0). Here k is in the reciprocal axes of the conventional cell."]}, "run_times": {"this_calculation": ["RPBE single point, 2 runs (16 atoms): 15 s (256 k-points) and 16 s (72 k-points, spin-polarised) on 4 vCPUs (AMD EPYC).", "RPBE relaxation (16 atoms, 72 k-points, 6 steps): 15 s on 4 vCPUs (AMD EPYC).", "RPBE single point with band energies, 3 runs (16 atoms, 72 k-points): from 7 s (bands at 24 k-points) to 28 s (bands at 96 k-points) on 4 vCPUs (AMD EPYC), summing to 43 s.", "Together these used 5.9 vCPU-minutes."]}}